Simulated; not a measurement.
{"formula": "ZnUO4", "space_group": "Cmmm", "property": "electric field gradients and quadrupole couplings", "method": {"name": "r²SCAN", "program": "dft", "known_error": "In our tests on 74 crystals, 83 quadrupole couplings of various elements lay typically 10% from the measured ones, and within 25% four times in five, though small ones can be far off."}, "notes": ["The gradients are for atoms at rest. Vzz is the tensor's principal value of largest size. A coupling is the size of eQVzz/h, for the isotope's tabulated quadrupole moment Q (Stone, IAEA, INDC(NDS)-0833, 2021). A site's number counts its element's sites in the structure's order. The gradients are calculated with harder PAW data than usual, which can change the gradients at elements other than U by about a tenth.", "Spin–orbit coupling is left out, which can move the gradients at and beside U. In our tests it moved some heavy elements' by next to nothing, and Bi's in Bi₂Se₃ by over half.", "The remaining notes are on the crystal's structure and ground state.", "Where empty 5f levels set the gap, that in r²SCAN can be far narrower than a hybrid functional's, and we haven't tested it against measurement.", "With spin–orbit coupling a gap in r²SCAN is usually too narrow, so it needn't be nearer the real one than the gap without."], "structure": {"cell": {"a": 6.578, "b": 6.469, "c": 3.528}, "sites": [["Zn", "2a", 0, 0, 0], ["U", "2c", 0.5, 0, 0.5], ["O", "4h", 0.2062, 0, 0.5], ["O", "4i", 0, 0.3026, 0]], "relaxed_in": "r²SCAN", "starting_structure": "a guess, made by putting other elements into another crystal's structure, and relaxing or resizing it with learned potentials"}, "values": {"sites": {"Zn": {"Vzz_1e21_V_per_m2": -9.29, "asymmetry": 0.41, "isotope": "67Zn", "quadrupole_coupling_size_MHz": 27.4, "highest_NQR_line_MHz": 7.97}, "U": {"Vzz_1e21_V_per_m2": -78.1, "asymmetry": 0.35, "Vzz_axis": "along c"}, "O1": {"Vzz_1e21_V_per_m2": -2.34, "asymmetry": 0.58, "isotope": "17O", "quadrupole_coupling_size_MHz": 1.45, "highest_NQR_line_MHz": 0.411}, "O2": {"Vzz_1e21_V_per_m2": -4.88, "asymmetry": 0.77, "isotope": "17O", "quadrupole_coupling_size_MHz": 3.02, "highest_NQR_line_MHz": 0.831}}}, "ground_state": {"method": "r²SCAN", "program": "dft", "energy_above_hull_meV_per_atom": 0, "magnetic_order": "none"}, "run_times": {"this_property": ["r²SCAN single point with electric field gradients (6 atoms, 512 k-points, 800 eV cutoff): 41 s on 4 vCPUs (Intel Xeon)."]}}